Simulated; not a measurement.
{"formula": "SrTeO3", "space_group": "C2", "property": "orbital make-up of the electronic states", "method": {"name": "r²SCAN, with Löwdin's projections of the states", "program": "our DFT code", "known_error": "In our tests on 61 crystals, our DFT code and VASP agreed within 0.05 eV on a centre and 1 point on a share nine times in ten, but another choice of orbitals often changes a share by 10 to 60% of itself, and typically moves a centre by 0.1 eV, or by 0.3 for an early metal's d and 0.7 for a metal's p."}, "notes": ["Our DFT code projects the states on free atoms' orbitals, made orthogonal by Löwdin's method, and our own script averages over energy, so counts and shares are approximate.", "A shell's centre is the mean energy of the middle 80% of its filled states, over all its element's atoms, and its marks are the means around their 10% and 90% points. Its count includes its share of the bonds, so a formally empty shell has one too.", "What a shell has below the lowest energy that is counted, as in the 2s bands of N, O and F, is left out, so its count can be short.", "Energies are from the valence-band top, and states are counted down to −12 eV, or −17 for Te 5s. A shell may have gaps between its marks, so its centre is a mean and needn't be a level. Weight in a distant band can pull a mark far out, and the centre too.", "The shares of the highest filled and the lowest empty state are means over any states that are degenerate with them. Those within 0.3 eV can differ, since a flatter band nearby can outweigh that state.", "The rest of the states lies in shells that aren't named, such as most elements' outer s, or in no orbital, as between the atoms. Most metals' empty p shells aren't projected on, so their neighbours' counts and shares take in part of that weight.", "The empty d shell of Sr is projected on for the shares, and not for the counts.", "The d shell of Sr is wide enough to take in part of the neighbours' states, so its weight in the filled states can be too high.", "These states are calculated without spin–orbit coupling, which would split Te 5p.", "The remaining notes are on the crystal's structure and ground state.", "The gap in r²SCAN is typically 20 to 30% too narrow, by our tests."], "structure": {"cell": {"a": 28.215, "b": 5.914, "c": 15.323, "beta": 122.08}, "sites": [["Sr", "2a", 0, 0, 0], ["Sr", "2b", 0, 0.4919, 0.5], ["Sr", "4c", 0.1225, 0.0124, 0.6065], ["Sr", "4c", 0.1228, 0.5389, 0.4174], ["Sr", "4c", 0.1271, 0.5298, 0.1571], ["Sr", "4c", 0.2443, 0.0556, 0.2805], ["Sr", "4c", 0.2471, 0.5631, 0.1111], ["Te", "4c", 0.0069, 0.0303, 0.3493], ["Te", "4c", 0.0212, 0.5263, 0.8523], ["Te", "4c", 0.1132, 0.0389, 0.2773], ["Te", "4c", 0.1471, 0.5556, 0.781], ["Te", "4c", 0.1495, 0.0143, 0.0018], ["Te", "4c", 0.2372, 0.0475, 0.5814], ["O", "4c", 0.0189, 0.2297, 0.8868], ["O", "4c", 0.0437, 0.1339, 0.6178], ["O", "4c", 0.0468, 0.7902, 0.4393], ["O", "4c", 0.0505, 0.6689, 0.9791], ["O", "4c", 0.0549, 0.6074, 0.2143], ["O", "4c", 0.0608, 0.2531, 0.427], ["O", "4c", 0.0859, 0.6351, 0.6547], ["O", "4c", 0.0965, 0.0949, 0.1446], ["O", "4c", 0.1621, 0.2843, 0.3377], ["O", "4c", 0.1679, 0.8157, 0.3155], ["O", "4c", 0.1705, 0.2938, 0.0679], ["O", "4c", 0.176, 0.3026, 0.7522], ["O", "4c", 0.1794, 0.8306, 0.1185], ["O", "4c", 0.1831, 0.8185, 0.5459], ["O", "4c", 0.1925, 0.2946, 0.5705], ["O", "4c", 0.1939, 0.7618, 0.7707], ["O", "4c", 0.2094, 0.953, 0.985], ["O", "4c", 0.233, 0.497, 0.2783]], "relaxed_in": "r²SCAN", "starting_structure": "a measured one from the Crystallography Open Database"}, "values": {"filled_shells": {"Te 5s": {"electrons_per_atom": 1.3, "centre_eV": -7.85, "lower_mark_eV": -9.1, "upper_mark_eV": -0.8}, "Te 5p": {"electrons_per_atom": 2.0, "centre_eV": -3.74, "lower_mark_eV": -5.0, "upper_mark_eV": -1.2}, "O 2p": {"electrons_per_atom": 5.1, "centre_eV": -1.95, "lower_mark_eV": -4.5, "upper_mark_eV": -0.6}}, "shares_within_0.3_eV_of_the_valence_band_top_percent": {"O 2p": 78, "Te 5p": 9, "Te 5s": 8, "Sr 4d": 2, "the rest": 3}, "shares_within_0.3_eV_of_the_conduction_band_bottom_percent": {"Te 5p": 49, "O 2p": 24, "Sr 4d": 6, "Te 5s": 1, "the rest": 20}, "shares_of_the_highest_filled_state_percent": {"O 2p": 78, "Te 5p": 9, "Te 5s": 8, "Sr 4d": 2, "the rest": 3}, "shares_of_the_lowest_empty_state_percent": {"Te 5p": 48, "O 2p": 23, "Sr 4d": 7, "Te 5s": 1, "the rest": 20}}, "ground_state": {"method": "r²SCAN", "program": "our DFT code", "energy_above_hull_meV_per_atom": 0, "magnetic_order": "none"}, "run_times": {"this_property": ["Our DFT code, r²SCAN single point with density of states, 2 runs (60 atoms, 5×5×5 k-mesh, 10×10×10 k-mesh for the density of states): 43 to 48 min each on 16 vCPUs (AMD EPYC).", "Of these, the runs added for the analysis of the shells (methods run: r²SCAN) used 13 vCPU-hours.", "Of these, the runs added for the analysis of the band edges (methods run: r²SCAN) used 11 vCPU-hours.", "A calculation may also rest on runs that weren't added for it."]}}